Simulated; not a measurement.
{"formula": "Ta3FeRu2", "space_group": "Cmmm", "property": "plasma frequency and Fermi velocity", "method": {"name": "r²SCAN", "program": "The DFT code and BoltzTraP2 26.3.1", "known_error": "In our tests on 28 metals, its plasma frequencies missed the measured ones by 13% in the median and were mostly too high, most of all in the magnets Fe and FeSn, at 1.7 and 2.6 times the measured."}, "notes": ["BoltzTraP2 interpolated the bands from 9316 irreducible k-points. The sums over the Fermi surface are at 300 K, without spin–orbit coupling, averaged over magnetic domains. The plasma frequency is Drude's, unscreened. All electrons are taken to have one mean free path λ, which isn't calculated. Correlations that make electrons heavier are left out.", "These are the figures of the magnetic order that is given, and can change much with that order.", "The remaining notes are on the crystal's structure and ground state.", "r²SCAN puts the magnetic metals Cr, Fe and Co too low in energy beside many of their compounds, so one that has been made can seem unstable, most of all where that element is among its competing phases.", "r²SCAN can give a metal moments that are too large, or that the real one lacks, and can choose the wrong order."], "caution": "The crystal's structure or ground state is in some doubt; see the notes after the results.", "values": {"plasma_frequency_eV": 3.01, "rms_fermi_velocity_1e5_m_per_s": 3.66, "resistivity_times_mean_free_path_1e-16_ohm_m2": 21.8, "lowest_plasma_frequency_eV": 2.75, "highest_plasma_frequency_eV": 3.29, "resistivity_times_mean_free_path_along_best_axis_1e-16_ohm_m2": 19.1, "resistivity_times_mean_free_path_along_worst_axis_1e-16_ohm_m2": 24.9}, "structure": {"cell": {"a": 4.396, "b": 13.212, "c": 6.344}, "sites": [["Ta", "4k", 0, 0, 0.2459], ["Ta", "8n", 0, 0.33, 0.24], ["Fe", "4i", 0, 0.1638, 0], ["Ru", "2b", 0.5, 0, 0], ["Ru", "2c", 0.5, 0, 0.5], ["Ru", "4j", 0, 0.1659, 0.5]], "relaxed_in": "r²SCAN", "starting_structure": "a calculated one from the Alexandria database"}, "ground_state": {"method": "r²SCAN", "program": "dft", "energy_above_hull_meV_per_atom": 23, "magnetic_order": "antiferromagnetic", "kind_of_order_is_decided_in_this_method": false}, "notes_on_the_results": {"notes": ["The plasma frequency is 3.29 eV along b, 2.96 along c and 2.75 along a, with a root mean square of 3.01. On their own k-mesh, these sums have 0.40 states per eV and atom at the Fermi level.", "The resistivity times λ is 19.1 × 10⁻¹⁶ Ω m² along b, 22.3 along c and 24.9 along a, with a harmonic mean of 21.8.", "The remaining notes are on the crystal's structure and ground state.", "The magnetic order is undecided, since the lowest states are too close to rank with confidence."]}, "run_times": {"this_property": ["r²SCAN single point with band energies, 62 runs (24 atoms, 270 k-points, spin-polarised): from 2.1 min (bands at 160 k-points) to 6.6 min (bands at 301 k-points) on 16 vCPUs, summing to 4.3 h.", "BoltzTraP2, band interpolation and Boltzmann transport, 4 runs (24 atoms, 24 bands): from 3 s (64 irreducible k-points) to 11 s (1,256 irreducible k-points) on 4 vCPUs, summing to 24 s.", "BoltzTraP2, band interpolation and Boltzmann transport, 2 runs (24 atoms, 24 bands): 31 s (3,554 irreducible k-points) and 6.7 min (9,316 irreducible k-points) on 32 vCPUs (AMD EPYC).", "Together these used 73 vCPU-hours."]}}